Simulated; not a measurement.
{"formula": "RbK3(TeO3)2", "space_group": "P-3", "property": "relaxed structure and formation energy", "method": {"name": "r²SCAN", "program": "dft", "known_error": "On oxides and halides in our tests, it missed measured formation enthalpies by 0.07 eV per atom and volumes by 1% on average. Its competing phases and elements may have used any of our builds. Put on one zero, their energies agreed within 0.13 meV per atom in nine of ten, but about one magnetic run in fifty ended in another state."}, "notes": ["A learned potential took the relaxation's first steps, and DFT finished it. No distortion of lower symmetry was looked for, except any that an order of spins or orbitals brings, so the crystal may be unstable against one.", "The values with spin–orbit coupling rest on a further run, with no atom moved. All the others leave it out.", "The hull is built from a list of measured and predicted phases of these elements, in the same method. Most of those were relaxed by a learned potential and then loosely by DFT, which in a few left the potential's cell as it was.", "A label such as K1 counts that element's sites, in the structure's order.", "The formation energy is relative to bcc Rb, bcc K, trigonal Te and O₂ molecules.", "Our list of phases has no other structure of this formula, so none was compared.", "The gap in r²SCAN is typically 20 to 30% too narrow, by our tests."], "values": {"formation_energy_eV_per_atom": -1.626, "energy_above_hull_meV_per_atom": 6, "cohesive_energy_eV_per_atom": 3.7, "band_gap_eV": 3.89, "gap_is_direct": false, "least_direct_gap_eV": 4.08, "density_g_per_cm3": 3.63, "volume_Å3_per_atom": 21.13, "magnetic_order": "none", "formation_energy_with_spin_orbit_eV_per_atom": -1.618, "band_gap_with_spin_orbit_eV": 3.88, "least_direct_gap_with_spin_orbit_eV": 4.08, "dimensions_of_bonding": 3, "is_polar": false, "nearest_neighbours_Å": {"Te–O": 1.86, "K–O": 2.73, "Rb–O": 2.95}, "neighbours": {"Rb": "6 O at 2.95 Å [RbO₆ octahedron, angles 80 to 100°]", "K1": "6 O at 2.73 Å [KO₆ octahedron]", "K2": "6 O (3 at 2.74 and 3 at 3.02 Å), 2 Te at 3.38 and 3.87 Å and 3 K at 3.78 Å [3 more O at 3.82 Å]", "Te": "3 O at 1.86 Å and 2 K at 3.38 and 3.87 Å", "O": "1 Te at 1.86 Å, 3 K (1 at 2.73, 1 at 2.74 and 1 at 3.02 Å) and 1 Rb at 2.95 Å"}, "shortest_distances_of_other_pairs_Å": {"Rb–K": 3.62}, "lowest_mixture_of_other_formulas": [{"formula": "RbKTeO3", "space_group": "P321", "share_of_atoms": 0.5, "formation_energy_eV_per_atom": -1.627, "structure_is_from": "OQMD"}, {"formula": "K2TeO3", "space_group": "P2_1/c", "share_of_atoms": 0.5, "formation_energy_eV_per_atom": -1.638, "structure_is_by_analogy": true}], "energy_above_that_mixture_meV_per_atom": 6}, "structure": {"cell": {"a": 6.36, "c": 7.241}, "sites": [["Rb", "1a", 0, 0, 0], ["K", "1b", 0, 0, 0.5], ["K", "2d", "1/3", "2/3", 0.3771], ["Te", "2d", "1/3", "2/3", 0.8433], ["O", "6g", 0.1048, 0.3838, 0.7256]], "relaxed_in": "r²SCAN", "before_relaxation": {"source": "a calculated one, made by putting other elements into a structure from the Materials Project or the Crystallography Open Database and relaxing it with the learned potential PET-OMat", "space_group": "P-3", "cell": {"a": 6.496, "c": 7.389}, "sites": [["Rb", "1a", 0, 0, 0], ["K", "1b", 0, 0, 0.5], ["K", "2d", "1/3", "2/3", 0.3761], ["Te", "2d", "1/3", "2/3", 0.8397], ["O", "6g", 0.1037, 0.3848, 0.7253]]}}, "notes_on_the_results": {"notes": ["The K₂TeO₃ in the mixture lies 3 meV per atom below a measured form, which is in space group P-3 (COD 2107217).", "No moments survive from a start with parallel spins.", "The band gap is indirect, from A to a point near k = (0.67, −0.33, 0.19). The least direct gap lies at a point near k = (0.66, −0.33, 0.2). Here k is in the reciprocal axes of the conventional cell."]}, "run_times": {"relaxation_and_ground_state": ["The learned potential PET-MAD, first guess at the structure, which DFT may not use (12 atoms): 13 s on 4 vCPUs (AMD EPYC).", "r²SCAN single point, 3 runs (12 atoms): from 6 s (3×3×3 k-mesh) to 23 s (4×4×4 k-mesh, spin-polarised) on 4 vCPUs (Intel Xeon), summing to 44 s.", "r²SCAN relaxation (12 atoms, 4×4×4 k-mesh, 5 steps): 12 s on 16 vCPUs (Intel Xeon).", "r²SCAN single point with band energies (12 atoms, 4×4×4 k-mesh, bands at 75 k-points): 9 s on 16 vCPUs (Intel Xeon).", "r²SCAN single point with band energies, 2 runs (12 atoms, 4×4×4 k-mesh): 14 s (bands at 42 k-points) and 18 s (bands at 46 k-points) on 4 vCPUs (Intel Xeon).", "r²SCAN+SOC single point with band energies (12 atoms, 3×3×3 k-mesh, bands at 11 k-points): 7 s on 16 vCPUs (Intel Xeon).", "Together these used 13 vCPU-minutes."]}}